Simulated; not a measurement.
{"formula": "MnFe4SiB2", "space_group": "I4/mcm", "property": "plasma frequency and Fermi velocity", "method": {"name": "r²SCAN", "program": "The DFT code and BoltzTraP2 26.3.1", "known_error": "In our tests on 28 metals, its plasma frequencies missed the measured ones by 13% in the median and were mostly too high, most of all in the magnets Fe and FeSn, at 1.7 and 2.6 times the measured."}, "notes": ["BoltzTraP2 interpolated the bands from 2041 irreducible k-points. The sums over the Fermi surface are at 300 K, without spin–orbit coupling. The plasma frequency is Drude's, unscreened. All electrons are taken to have one mean free path λ, which isn't calculated. Correlations that make electrons heavier are left out.", "These are the figures of the magnetic order that is given, and can change much with that order.", "The remaining notes are on the crystal's structure and ground state.", "r²SCAN puts the magnetic metals Cr, Fe and Co too low in energy beside many of their compounds, so one that has been made can seem unstable, most of all where that element is among its competing phases.", "r²SCAN can give a metal moments that are too large, or that the real one lacks, and can choose the wrong order."], "structure": {"cell": {"a": 5.557, "c": 10.23}, "sites": [["Mn", "4c", 0, 0, 0], ["Fe", "16l", 0.167, 0.667, 0.1393], ["Si", "4a", 0, 0, 0.25], ["B", "8h", 0.3805, 0.8805, 0]], "relaxed_in": "r²SCAN", "starting_structure": "a calculated one from the Materials Project"}, "values": {"plasma_frequency_eV": 3.51, "rms_fermi_velocity_1e5_m_per_s": 3.09, "resistivity_times_mean_free_path_1e-16_ohm_m2": 13.7, "lowest_plasma_frequency_eV": 3.38, "highest_plasma_frequency_eV": 3.58, "resistivity_times_mean_free_path_along_best_axis_1e-16_ohm_m2": 13.5, "resistivity_times_mean_free_path_along_worst_axis_1e-16_ohm_m2": 13.7, "spin_polarisation_of_current_percent": 30}, "ground_state": {"method": "r²SCAN", "program": "dft", "energy_above_hull_meV_per_atom": 31, "magnetic_order": "ferromagnetic"}, "notes_on_the_results": {"notes": ["The plasma frequency is 3.58 eV in the ab plane and 3.38 along c, with a root mean square of 3.51.", "The resistivity times λ is 13.7 × 10⁻¹⁶ Ω m² in the ab plane and 13.5 along c, with a harmonic mean of 13.7.", "The mean plasma frequency is 2.83 eV for the majority spin and 2.08 eV for the minority spin, which add in squares. In these sums the two spins have 0.20 and 0.29 states per eV and atom, with root-mean-square velocities of 3.90 and 2.37 × 10⁵ m/s. With one relaxation time, the current's spin polarisation is 30%, in favour of the majority spin."]}, "run_times": {"this_property": ["r²SCAN single point with band energies, 16 runs (16 atoms, 600 k-points, spin-polarised): from 15 s (bands at 50 k-points) to 43 s (bands at 340 k-points) on 16 vCPUs (AMD EPYC), summing to 9.3 min.", "BoltzTraP2, band interpolation and Boltzmann transport, 5 runs (16 atoms, 16 bands): from 6 s (50 irreducible k-points) to 43 s (2,041 irreducible k-points) on 4 vCPUs (AMD EPYC), summing to 79 s.", "Together these used 2.6 vCPU-hours."]}}